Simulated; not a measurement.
{"conductor": "Mo (bcc)", "boundary": "Σ5 (210)[001] symmetric tilt boundary", "disorientation_deg": 36.9, "guest": "Ag", "series": ["The resistance that guests add to the Σ5 (210)[001] symmetric tilt boundary of Mo (bcc)", "The resistance that Ag adds to conductors' grain boundaries"], "method": "Landauer transmission at zero bias between two semi-infinite perfect crystals, from plane-wave PAW DFT in our DFT code, in r²SCAN, PBEsol and LAK (the meta-GGA of Lebeda, Aschebrock and Kümmel), all on one structure. The junction's potential comes from a slab of 277 atoms, with about 15 Å or more of each crystal, k-points that span 38 Å or more, a Gaussian smearing of 0.1 eV and no search for lower electronic states. Each crystal's potential comes from a bulk run of its own. The plane waves fade out smoothly around 450 eV in r²SCAN, 330 eV in PBEsol and 570 eV in LAK. The conductance per area, G, is averaged over the electrons' energies at 300 K, with the atoms at rest, and is summed over 366 inequivalent k-points in r²SCAN, which the program refined. With G₁ and G₂ the perfect crystals' ballistic conductances, the specific resistance is 1/G − (1/G₁ + 1/G₂)/2, a formula that takes the arriving electrons' directions to be randomised. 1 fΩ m² is 10⁻¹⁵ Ω m². Those sizes and methods are of the cell with 1.13 guests per nm². The clean boundary has the same cutoffs, in its own repeat.", "structure_found_by": "The clean boundary is flat, ordered and at 0 K. 8,089 trials on interatomic potentials, ranked by the learned potential PET-MAD, proposed its forms. r²SCAN relaxed the best in a periodic bicrystal, whose boundaries are about 13 Å apart, and this is the lowest that ended soundly, or the simplest that ties with it. It was then set between two perfect crystals at r²SCAN's lattice, which were held at the offset of that bicrystal's grains, and r²SCAN relaxed the 19 Å between them again, in a slab with about 7 Å or more of each. At 1.13 guests per nm², a learned potential proposed the guest's sites, r²SCAN relaxed 7 of them, and the lowest sound one was taken. Every cell was relaxed as a bicrystal with guests at one of its two boundaries, whose grains could part and slide, and then between perfect crystals as the clean one was. The guests are an ordered array, and not a random one. The dilute guest had no moment over 0.1 μB, so no cell has spin.", "tests": "On 15 ordered grain boundaries in 11 conductors, 25 Å of each crystal in the slab changed the resistance by at most 0.5%. Relaxing a region about 10 Å thicker around each of those boundaries changed its resistance by at most 2%. As a second code, SIESTA with TBtrans repeated 200 of our smaller ordered boundaries in PBEsol, on the same structures and by the same formula. Of those, 95 had a guest, and 183 were drawn at random. It gave no result on 2 more. Our DFT code's whole resistance differed from SIESTA's by a median 1.3%, and by at most 20%. In seven null tests, in which the guest was the host's own atom in a shaken supercell, the resistance came within 1.5% of the clean boundary's, and our margin for a real change is twice that. Without the refined run, what the guests add in the main method moved by a median 0.2% of the clean boundary's resistance, and by at most 3%, in 51 cells of 19 cases. A null test at copper's coherent twin was then 3.6% off, so without that run the margin is 7% at a boundary that reflects under a tenth.", "lab_check": "We found no usable measurement of what a known amount of an impurity adds to a boundary's resistance. On elemental metals' clean boundaries this method missed its lab check, as in earlier studies, since real polycrystals resisted up to several times as much.", "the_dilute_site": {"about": "In r²SCAN, PBEsol and RPBE, on r²SCAN's structures, scaled to each method's lattice, at a fixed length and at 0 K. A negative energy favours the boundary over the guest's lowest site in the bulk. In 20 tests, twice the area moved such an energy by about 0.04 eV on average (3 to 6% of the mean size), and by 0.2 eV at most. The lab check above isn't of these energies.", "sort": "in place of Mo", "distance_from_the_boundary's_plane_A": 1.05, "segregation_energy_eV": {"r²SCAN": -1.2, "PBEsol": -1.08, "RPBE": -1.14}}, "by_coverage": [{"guests_per_nm2": 1.13, "guests'_spacing_along_their_rows_and_between_those_A": [7.0, 12.6], "doubts": ["Some of these results are doubtful; see the notes after them."], "results": {"r²SCAN": {"specific_resistance_fOhm_m2": 0.998, "conductance_per_fOhm_m2": 0.5484, "perfect_crystal's_ballistic_conductance_per_fOhm_m2": 1.21, "percent_of_channels_reflected": 54.7, "program's_estimate_of_the_k_sum's_error_in_the_conductance_percent": 0.8}, "PBEsol": {"specific_resistance_fOhm_m2": 0.951, "conductance_per_fOhm_m2": 0.5718, "perfect_crystal's_ballistic_conductance_per_fOhm_m2": 1.25, "percent_of_channels_reflected": 54.3, "program's_estimate_of_the_k_sum's_error_in_the_conductance_percent": 0.8}, "LAK": {"specific_resistance_fOhm_m2": 1.06, "conductance_per_fOhm_m2": 0.5209, "perfect_crystal's_ballistic_conductance_per_fOhm_m2": 1.17, "percent_of_channels_reflected": 55.3, "program's_estimate_of_the_k_sum's_error_in_the_conductance_percent": 0.9}}, "clean_boundary's_specific_resistance_fOhm_m2": {"r²SCAN": 0.946, "PBEsol": 0.908, "LAK": 0.991}, "added_resistance_fOhm_m2": {"r²SCAN": 0.053, "PBEsol": 0.043, "LAK": 0.071}, "added_as_percent_of_the_clean": {"r²SCAN": 6, "PBEsol": 5, "LAK": 7}, "agreement": "All 3 methods with a value have it raise the resistance, by 5% to 7%.", "in_r²SCAN": {"guest's_neighbours_within_1.25_times_its_shortest_bonds_A": {"Mo": [2.87, 2.87, 2.92, 2.92, 2.98, 2.98, 3.08, 3.08, 3.08, 3.11, 3.11, 3.16, 3.16, 3.55, 3.59]}, "widening_over_the_clean_boundary_A": 0.02, "grains'_slide_from_the_start_A": 0.03, "largest_change_in_a_distance_under_3.5_A_from_the_start_A": 0.04, "guest's_Bader_charge_e": -0.51}, "notes_on_the_results": {"doubts": ["In r²SCAN and PBEsol and LAK this cell or the clean one lacks the second, refined self-consistent run, so their difference is less sure."]}}], "the_boundary": {"about": "In r²SCAN, for the clean boundary in the periodic bicrystal. A bond joins atoms within 3.8 Å. An atom is disturbed if its neighbours lie, as a root mean square, over a tenth of the shortest bond from their places in either grain.", "lattice_constants_A": [3.151, 3.151, 3.151], "energy_J_m2": 2.16, "excess_volume_A3_per_A2": 0.24, "repeat's_area_A2": 88.8, "the_boundary's_plane_is": "no mirror or glide plane", "disturbed_atoms_per_nm2": 34.9, "net_bonds_missing_per_nm2": 2.3, "shortest_distances_A": {"bicrystal": {"Mo–Mo": 2.51}, "bulk": {"Mo–Mo": 2.73}}}, "structure_at_1.13_guests_per_nm2": {"guest's_place_among_the_atoms_between_counted_from_0": 48, "repeat_in_the_plane_A": [[12.6031, 0.0, 0.0], [0.0, 7.0453, 0.0]], "lower_crystal": {"fills_the_heights_below_A": 3.377, "vectors_A": [[3.1508, 0.0, 0.0], [0.0, 7.0453, 0.0], [-1.5754, 2.1136, 0.7045]], "atoms_A": [["Mo", 2.382, 0.003, 6.547]]}, "atoms_between_A": [["Mo", 8.681, 5.641, 3.731], ["Mo", 11.833, 5.64, 3.724], ["Mo", 2.383, 5.64, 3.724], ["Mo", 5.535, 5.641, 3.731], ["Mo", 7.108, 0.71, 4.438], ["Mo", 10.256, 0.711, 4.438], ["Mo", 0.806, 0.707, 4.429], ["Mo", 3.96, 0.711, 4.438], ["Mo", 5.538, 2.819, 5.147], ["Mo", 8.678, 2.819, 5.147], ["Mo", 11.83, 2.817, 5.131], ["Mo", 2.385, 2.817, 5.131], ["Mo", 3.962, 4.936, 5.839], ["Mo", 7.108, 4.941, 5.852], ["Mo", 10.253, 4.936, 5.839], ["Mo", 0.806, 4.941, 5.835], ["Mo", 11.827, 0.003, 6.54], ["Mo", 2.388, 0.003, 6.54], ["Mo", 8.678, 0.003, 6.564], ["Mo", 5.537, 0.003, 6.564], ["Mo", 0.806, 2.11, 7.238], ["Mo", 10.253, 2.113, 7.262], ["Mo", 3.962, 2.113, 7.262], ["Mo", 7.107, 2.122, 7.267], ["Mo", 11.83, 4.214, 7.919], ["Mo", 2.384, 4.214, 7.918], ["Mo", 8.68, 4.214, 7.95], ["Mo", 5.534, 4.214, 7.95], ["Mo", 0.806, 6.362, 8.645], ["Mo", 10.251, 6.358, 8.658], ["Mo", 3.963, 6.358, 8.658], ["Mo", 7.107, 6.366, 8.688], ["Mo", 11.832, 1.389, 9.374], ["Mo", 2.382, 1.389, 9.374], ["Mo", 8.686, 1.388, 9.424], ["Mo", 5.529, 1.388, 9.424], ["Mo", 0.805, 3.518, 10.012], ["Mo", 10.283, 3.519, 10.033], ["Mo", 3.931, 3.519, 10.033], ["Mo", 7.107, 3.528, 10.058], ["Mo", 11.845, 5.66, 10.635], ["Mo", 2.369, 5.66, 10.635], ["Mo", 8.769, 5.622, 10.72], ["Mo", 5.445, 5.622, 10.72], ["Mo", 0.805, 0.704, 11.609], ["Mo", 10.185, 0.668, 11.636], ["Mo", 4.028, 0.669, 11.636], ["Mo", 11.854, 2.842, 12.057], ["Ag", 7.107, 0.584, 12.047], ["Mo", 2.36, 2.842, 12.057], ["Mo", 8.728, 2.955, 12.077], ["Mo", 5.485, 2.955, 12.077], ["Mo", 0.805, 5.266, 12.805], ["Mo", 3.32, 5.328, 13.048], ["Mo", 10.895, 5.327, 13.048], ["Mo", 8.415, 5.271, 13.304], ["Mo", 5.799, 5.271, 13.304], ["Mo", 0.805, 2.893, 14.12], ["Mo", 10.225, 2.862, 14.142], ["Mo", 3.988, 2.863, 14.142], ["Mo", 7.107, 2.835, 14.154], ["Mo", 11.874, 0.617, 14.529], ["Mo", 2.339, 0.617, 14.529], ["Mo", 8.733, 0.677, 14.656], ["Mo", 5.48, 0.677, 14.655], ["Mo", 0.805, 5.624, 15.378], ["Mo", 10.226, 5.647, 15.528], ["Mo", 3.987, 5.647, 15.528], ["Mo", 7.106, 5.683, 15.582], ["Mo", 11.823, 3.516, 16.148], ["Mo", 2.389, 3.516, 16.148], ["Mo", 8.664, 3.524, 16.18], ["Mo", 5.549, 3.524, 16.18], ["Mo", 0.805, 1.38, 16.785], ["Mo", 10.26, 1.394, 16.828], ["Mo", 3.952, 1.394, 16.828], ["Mo", 7.106, 1.405, 16.861], ["Mo", 11.84, 6.355, 17.532], ["Mo", 2.373, 6.355, 17.532], ["Mo", 8.685, 6.353, 17.57], ["Mo", 5.528, 6.353, 17.57], ["Mo", 0.805, 4.217, 18.238], ["Mo", 10.263, 4.216, 18.272], ["Mo", 3.95, 4.216, 18.272], ["Mo", 7.106, 4.217, 18.299], ["Mo", 11.838, 2.116, 18.939], ["Mo", 2.375, 2.116, 18.939], ["Mo", 8.687, 2.113, 18.958], ["Mo", 5.526, 2.113, 18.958], ["Mo", 0.805, 0.003, 19.635], ["Mo", 10.267, 0.005, 19.657], ["Mo", 3.946, 0.005, 19.657], ["Mo", 7.106, 0.004, 19.675], ["Mo", 11.837, 4.936, 20.362], ["Mo", 8.686, 4.936, 20.375], ["Mo", 5.527, 4.936, 20.375], ["Mo", 2.376, 4.936, 20.362], ["Mo", 0.805, 2.819, 21.058], ["Mo", 10.263, 2.817, 21.071], ["Mo", 7.107, 2.818, 21.08], ["Mo", 3.95, 2.817, 21.071], ["Mo", 2.377, 0.708, 21.77], ["Mo", 11.836, 0.708, 21.77], ["Mo", 8.685, 0.708, 21.779], ["Mo", 5.528, 0.708, 21.779], ["Mo", 3.953, 5.639, 22.481], ["Mo", 0.805, 5.64, 22.476], ["Mo", 10.26, 5.639, 22.481], ["Mo", 7.107, 5.637, 22.487]], "upper_crystal": {"fills_the_heights_above_A": 22.833, "vectors_A": [[-3.1508, 0.0, 0.0], [0.0, -7.0453, 0.0], [1.5754, -2.1136, 0.7045]], "atoms_A": [["Mo", 10.257, 7.047, 19.662]]}}, "run_times": ["r²SCAN relaxation between two leads, in our DFT code (189 atoms): 23 s on one H200.", "r²SCAN relaxation of a bicrystal and its third vector, in our DFT code (146 atoms): 16 s on one H100.", "r²SCAN relaxation of a bicrystal and its third vector, in our DFT code (146 atoms): 109 s on 32 vCPUs (Intel Xeon).", "r²SCAN relaxation between two leads, in our DFT code (189 atoms): 26 s on one H100.", "r²SCAN transmission in our DFT code (277 atoms): 518 s on one H100.", "PBEsol transmission in our DFT code, 2 runs (277 atoms): 521 to 555 s each on one H100.", "LAK transmission in our DFT code, 2 runs (277 atoms): 620 to 639 s each on one H100.", "r²SCAN transmission in our DFT code (277 atoms): 12,319 s on 32 vCPUs (Intel Xeon).", "transmission in our DFT code, with no result as it passed its time limit: 36,004 s on 32 vCPUs (Intel Xeon)."]}